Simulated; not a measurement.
{"material": "amorphous SiO₂/largely crystalline HfO₂ with an oxide layer of 75% Sr and 25% Tc", "family": "dipole layers between amorphous silica and largely crystalline hafnia", "design": {"dopant": "Tc", "codopant": "Sr", "share": 75}, "added_cations_1e14_per_cm2": {"Sr": 5.44, "Tc": 1.81}, "method": "Learned potentials made this structure. NEP89 quenched the two films, and PET-MAD relaxed them, and then, with every mass set to 25 u, melted the middle of the stack at 5000 K, held it at 3200 K for 4.5 ps, cooled it to 1400 K in 9 ps and then to 100 K, and relaxed it. r²SCAN at 500 eV (PAW, Γ point, dipole correction) then relaxed it for up to 12 steps, towards 0.12 eV/Å. Atoms tagged 0 stayed where the potentials put them, and those tagged 2 moved as one body. The undoped stacks' and crystalline oxides' values were calculated beforehand in the DFT code, with the same PAW files. A threshold shift is the vacuum step of a blank, which is the same stack with a layer of HfO₂, less this stack's. In trials with Tc alone, no chain of bonds joined the silica to the hafnia in 8 of 11 cells. The shift of such a cell is that of two separate faces with the oxide between them, and not of a bonded gate stack.", "check_against_measurements": "This method missed its check: for six elements, differences between mean shifts were 0.32 V off, where 0.25 was allowed and predicting no change gives 0.44. That supports a large change's direction, and not its size. The other quantities are unchecked. Measured with Sr alone, in other stacks: the most negative of five caps of unknown dose (Kirsch et al., Applied Physics Letters, 2008), whose shifts were 0.25 to 0.6 V in size (Sivasubramani et al., VLSI Symposium 2007). No measured shift was compared for Tc.", "limits": "There is no silicon channel, gate metal or fixed charge, and the layer was put at the interface by hand. The potentials have no explicit long-range electrostatics. PET-MAD's energies favour large dipoles more than r²SCAN's do, so it probably exaggerates differences between layers. The slab's free faces can set its gap. The melt's height is fixed by an assumed volume for each oxide, which the added thickness mostly repeats.", "note": "This is one small glass. Its step scatters from glass to glass by 0.6 to 1.2 V, depending on the layer, so only the mean of many is a prediction. A state's shares are as the DFT code divides it among the atoms, and another division would give other shares.", "zero_of_the_shifts": "The blank only adds HfO₂ to HfO₂, which should shift nothing, yet its vacuum step lies 0.26 ± 0.05 V from that of the stack with no layer, for an unknown cause. So the zero of these shifts is unsure by about that much, and those from the blank were mostly more negative than the measured ones.", "threshold_shift_of_all_cells_V": {"mean": -0.883, "standard_error": 0.09, "cells": 110, "mean_from_the_stack_with_no_layer": -0.602}, "r2SCAN": {"vacuum_step_hafnia_less_silica_eV": -0.368, "slab_gap_eV": 0.567, "highest_filled_state_shares": {"O": 0.33, "Si": 0.0, "Hf": 0.02, "Sr": 0.0, "Tc": 0.64}, "lowest_empty_state_shares": {"O": 0.47, "Si": 0.0, "Hf": 0.01, "Sr": 0.01, "Tc": 0.5}, "threshold_shift_V": -1.277, "largest_force_left_eV_per_angstrom": 0.167, "dopants": {"Sr": {"effective_coordination_number": 5.41, "oxygen_bond_angstrom": 2.561, "share_of_its_oxygens_on_Si": 0.37, "share_of_its_oxygens_on_Hf": 0.63}, "Tc": {"effective_coordination_number": 3.87, "oxygen_bond_angstrom": 1.792, "share_of_its_oxygens_on_Si": 0.0, "share_of_its_oxygens_on_Hf": 0.62}}, "Si_O_Si_bridges": 44, "oxygens_on_one_Si": 8, "O_O_bonds": 1}, "structure_from_the_learned_potentials": {"cell_angstrom": [10.5, 10.5, 30.0], "elements": "O O O O O O Si Si Si O O O Si O Si Si Si Si O O O O O Si O O O Si O O Si O O O Si O O O Si O O Si O O O O O Si Si O Si O O O O O Si O O Si O Si O Si Si Si O O Si O O O O Hf Hf O Hf Hf O O Hf O O O Hf O O O O O O O Hf O Hf O O O O O Hf Hf O O O Hf Hf Hf O Hf O Hf O O O Hf O Hf O O O O O Hf O O O O O Hf O O Hf O Hf O O O Hf O O Hf Hf O O Sr O O O O O O Tc Sr O O Sr O O Tc O O Sr Sr Sr", "tags": "110011000000110100011000011101011011011011000001000010111000010101010111122221121222212121222121212221222112111121121212212111122212111111112212111111111111111111111", "positions_angstrom": [[0.964, 5.392, 11.062], [1.491, 1.586, 11.539], [2.245, 6.961, 6.046], [9.739, 0.756, 5.26], [3.856, 1.487, 10.3], [10.461, 10.324, 12.475], [4.377, 3.445, 6.828], [8.325, 4.834, 6.608], [2.793, 5.748, 6.975], [3.972, 4.904, 6.195], [1.731, 2.239, 8.898], [9.006, 8.667, 5.587], [9.041, 3.795, 13.261], [4.313, 7.653, 12.973], [6.05, 4.673, 8.836], [0.609, 1.287, 12.919], [5.438, 9.182, 6.664], [8.047, 7.608, 6.385], [8.058, 1.578, 7.03], [2.886, 3.581, 10.87], [4.256, 8.256, 10.392], [2.16, 9.079, 7.797], [0.265, 2.458, 6.836], [9.608, 6.411, 8.619], [4.755, 3.789, 8.388], [6.572, 3.862, 10.143], [3.471, 6.012, 10.883], [0.639, 9.133, 11.577], [3.973, 8.956, 5.989], [9.109, 9.472, 21.023], [6.451, 1.424, 6.908], [5.716, 2.008, 12.1], [2.639, 4.841, 13.091], [10.213, 9.863, 7.467], [10.135, 6.168, 11.527], [9.526, 5.35, 12.805], [1.187, 9.284, 5.389], [5.644, 6.164, 9.355], [5.999, 0.355, 12.199], [9.506, 5.06, 7.721], [9.241, 6.131, 10.173], [2.442, 4.977, 11.515], [5.422, 9.258, 8.307], [1.712, 4.614, 7.446], [3.032, 2.526, 6.714], [6.487, 8.022, 6.258], [5.645, 2.652, 6.196], [4.182, 6.792, 9.664], [9.346, 2.083, 6.17], [3.34, 6.514, 8.287], [2.411, 8.58, 6.261], [6.914, 4.845, 7.455], [2.199, 8.948, 11.957], [8.411, 7.38, 7.993], [0.522, 9.423, 9.969], [10.365, 7.722, 11.958], [2.376, 2.166, 10.34], [0.404, 7.352, 8.39], [8.251, 6.157, 5.671], [1.647, 2.975, 7.469], [6.047, 0.08, 6.104], [3.813, 8.762, 11.912], [5.942, 1.275, 8.441], [6.353, 3.483, 11.718], [10.173, 9.781, 5.846], [5.434, 0.014, 9.317], [8.738, 3.546, 5.686], [3.811, 0.188, 9.64], [0.667, 8.96, 8.411], [6.354, 10.397, 10.649], [4.474, 10.194, 12.379], [6.923, 0.042, 13.439], [1.29, 1.637, 19.789], [2.054, 4.418, 23.208], [9.052, 4.412, 23.214], [0.303, 0.277, 22.916], [0.308, 7.002, 24.309], [3.804, 8.354, 20.532], [3.788, 6.327, 20.494], [7.306, 5.527, 22.929], [7.377, 0.147, 20.584], [7.306, 0.278, 22.923], [5.557, 5.858, 24.74], [0.287, 2.998, 22.725], [3.804, 1.749, 24.309], [9.461, 7.732, 18.577], [2.053, 0.609, 24.726], [7.481, 10.127, 18.708], [5.551, 3.046, 24.694], [2.12, 9.444, 21.07], [2.063, 8.302, 24.672], [3.822, 8.251, 22.721], [0.299, 1.75, 24.308], [3.604, 3.962, 15.456], [3.813, 7.004, 24.308], [9.05, 4.389, 21.054], [9.058, 8.299, 24.686], [5.787, 6.14, 15.029], [2.059, 5.862, 24.732], [2.046, 3.048, 24.675], [5.558, 9.663, 23.204], [7.465, 8.223, 18.416], [9.054, 0.604, 24.734], [3.807, 0.278, 22.914], [5.563, 8.3, 24.684], [7.383, 3.191, 20.592], [0.32, 8.555, 20.372], [5.557, 4.413, 23.217], [0.549, 9.654, 18.481], [5.596, 5.851, 19.682], [1.942, 4.191, 21.052], [4.432, 5.84, 13.709], [5.549, 0.603, 24.732], [0.318, 4.276, 19.001], [0.93, 6.641, 16.982], [7.302, 1.75, 24.316], [5.461, 9.621, 21.051], [9.054, 9.663, 23.207], [2.79, 4.991, 17.861], [9.061, 5.856, 24.738], [3.812, 2.999, 22.728], [8.816, 1.712, 20.633], [3.81, 5.526, 22.924], [8.202, 3.492, 16.738], [7.039, 8.318, 16.545], [5.406, 4.502, 12.54], [7.818, 3.884, 18.786], [9.045, 3.047, 24.692], [7.3, 2.996, 22.731], [2.056, 9.668, 23.201], [5.32, 7.884, 19.008], [0.304, 5.524, 22.923], [1.911, 5.646, 19.643], [7.464, 6.548, 19.717], [0.185, 2.932, 20.602], [9.276, 1.917, 16.75], [10.005, 8.835, 16.012], [6.138, 1.669, 20.301], [9.201, 5.59, 19.105], [5.718, 4.36, 21.01], [0.302, 8.249, 22.723], [7.31, 7.004, 24.316], [4.695, 3.486, 17.058], [7.312, 8.248, 22.726], [8.52, 4.049, 14.756], [3.646, 1.859, 20.5], [0.851, 4.037, 15.892], [8.799, 5.471, 17.123], [2.217, 8.939, 16.51], [3.665, 2.22, 18.031], [2.193, 7.734, 19.218], [2.933, 6.449, 15.236], [0.716, 8.418, 17.171], [8.148, 6.596, 15.092], [5.372, 5.177, 17.902], [10.079, 2.566, 13.058], [3.516, 2.42, 13.427], [1.557, 1.263, 14.187], [0.225, 6.539, 20.349], [2.061, 5.178, 16.16], [7.856, 3.452, 12.255], [6.395, 2.644, 16.414], [4.635, 7.558, 16.641], [1.188, 1.643, 17.344], [7.732, 0.231, 15.717]]}, "structure_after_r2SCAN": {"cell_angstrom": [10.5, 10.5, 30.0], "elements": "O O O O O O Si Si Si O O O Si O Si Si Si Si O O O O O Si O O O Si O O Si O O O Si O O O Si O O Si O O O O O Si Si O Si O O O O O Si O O Si O Si O Si Si Si O O Si O O O O Hf Hf O Hf Hf O O Hf O O O Hf O O O O O O O Hf O Hf O O O O O Hf Hf O O O Hf Hf Hf O Hf O Hf O O O Hf O Hf O O O O O Hf O O O O O Hf O O Hf O Hf O O O Hf O O Hf Hf O O Sr O O O O O O Tc Sr O O Sr O O Tc O O Sr Sr Sr", "tags": "110011000000110100011000011101011011011011000001000010111000010101010111122221121222212121222121212221222112111121121212212111122212111111112212111111111111111111111", "positions_angstrom": [[1.236, 5.723, 10.916], [1.647, 1.275, 11.431], [2.245, 6.961, 6.046], [9.739, 0.756, 5.26], [3.96, 1.607, 10.233], [10.56, 10.263, 12.556], [4.377, 3.445, 6.828], [8.325, 4.834, 6.608], [2.793, 5.748, 6.975], [3.972, 4.904, 6.195], [1.731, 2.239, 8.898], [9.006, 8.667, 5.587], [9.284, 3.716, 13.058], [4.453, 7.602, 12.885], [6.05, 4.673, 8.836], [0.816, 1.199, 12.867], [5.438, 9.182, 6.664], [8.047, 7.608, 6.385], [8.058, 1.578, 7.03], [2.688, 3.528, 10.998], [4.203, 8.224, 10.341], [2.16, 9.079, 7.797], [0.265, 2.458, 6.836], [9.608, 6.411, 8.619], [4.755, 3.789, 8.388], [6.651, 3.832, 10.072], [3.799, 5.793, 10.808], [0.704, 9.108, 11.59], [3.973, 8.956, 5.989], [9.733, 9.465, 20.666], [6.451, 1.424, 6.908], [5.938, 1.884, 11.996], [2.786, 4.976, 13.072], [10.213, 9.863, 7.467], [10.302, 6.211, 11.437], [9.816, 5.24, 12.631], [1.187, 9.284, 5.389], [5.732, 6.212, 9.252], [6.117, 0.231, 12.152], [9.506, 5.06, 7.721], [9.31, 6.103, 10.167], [2.573, 5.053, 11.508], [5.422, 9.258, 8.307], [1.712, 4.614, 7.446], [3.032, 2.526, 6.714], [6.487, 8.022, 6.258], [5.645, 2.652, 6.196], [4.255, 6.771, 9.616], [9.346, 2.083, 6.17], [3.34, 6.514, 8.287], [2.411, 8.58, 6.261], [6.914, 4.845, 7.455], [2.252, 8.865, 11.978], [8.411, 7.38, 7.993], [0.554, 9.402, 9.981], [10.363, 7.738, 11.975], [2.409, 2.12, 10.318], [0.404, 7.352, 8.39], [8.251, 6.157, 5.671], [1.647, 2.975, 7.469], [6.047, 0.08, 6.104], [3.87, 8.712, 11.893], [5.942, 1.275, 8.441], [6.548, 3.366, 11.63], [10.173, 9.781, 5.846], [5.479, 0.001, 9.316], [8.738, 3.546, 5.686], [3.873, 0.24, 9.693], [0.667, 8.96, 8.411], [6.442, 10.269, 10.594], [4.552, 10.155, 12.318], [7.022, -0.104, 13.39], [1.887, 1.589, 19.448], [2.699, 4.404, 22.848], [9.696, 4.398, 22.855], [0.948, 0.263, 22.557], [0.953, 6.988, 23.95], [4.447, 8.366, 20.19], [4.392, 6.351, 20.069], [7.95, 5.513, 22.57], [8.018, 0.158, 20.222], [7.95, 0.264, 22.564], [6.202, 5.844, 24.381], [0.932, 2.984, 22.366], [4.449, 1.735, 23.95], [10.145, 7.75, 18.304], [2.698, 0.595, 24.367], [8.091, 10.119, 18.343], [6.196, 3.032, 24.334], [2.772, 9.45, 20.729], [2.708, 8.288, 24.313], [4.466, 8.237, 22.361], [0.944, 1.736, 23.949], [4.177, 3.973, 15.115], [4.457, 6.99, 23.949], [9.683, 4.37, 20.716], [9.703, 8.285, 24.327], [6.298, 6.233, 14.663], [2.703, 5.848, 24.373], [2.691, 3.034, 24.316], [6.203, 9.649, 22.845], [8.112, 8.202, 18.096], [9.699, 0.59, 24.374], [4.452, 0.264, 22.555], [6.207, 8.286, 24.324], [7.992, 3.188, 20.271], [0.951, 8.52, 20.087], [6.202, 4.399, 22.857], [1.153, 9.667, 18.06], [6.218, 5.842, 19.288], [2.56, 4.181, 20.674], [4.763, 5.776, 13.631], [6.194, 0.589, 24.372], [0.895, 4.202, 18.653], [1.623, 6.364, 17.184], [7.947, 1.736, 23.957], [6.1, 9.596, 20.682], [9.698, 9.649, 22.848], [3.465, 4.673, 17.635], [9.706, 5.842, 24.378], [4.457, 2.985, 22.368], [9.43, 1.704, 20.285], [4.454, 5.512, 22.565], [8.684, 3.506, 16.504], [7.726, 8.341, 16.222], [5.571, 4.314, 12.474], [8.436, 3.912, 18.496], [9.69, 3.033, 24.332], [7.945, 2.982, 22.372], [2.701, 9.654, 22.841], [5.968, 7.876, 18.6], [0.949, 5.51, 22.564], [2.521, 5.637, 19.247], [8.093, 6.533, 19.365], [0.814, 2.912, 20.257], [9.754, 1.932, 16.454], [10.781, 8.357, 15.711], [6.757, 1.668, 19.934], [9.852, 5.58, 18.777], [6.348, 4.391, 20.659], [0.947, 8.235, 22.364], [7.955, 6.99, 23.956], [5.182, 3.398, 16.767], [7.956, 8.234, 22.366], [8.778, 4.019, 14.528], [4.241, 1.807, 20.126], [1.357, 4.048, 15.527], [9.377, 5.498, 16.8], [2.893, 8.719, 16.272], [4.228, 1.963, 17.576], [2.739, 7.789, 18.892], [3.514, 6.453, 15.227], [1.402, 8.257, 16.99], [8.695, 6.604, 14.766], [6.044, 5.037, 17.57], [10.337, 2.509, 12.872], [3.721, 2.443, 13.226], [1.803, 1.25, 14.104], [0.858, 6.508, 20.054], [2.6, 5.077, 15.987], [8.088, 3.359, 12.063], [6.912, 2.557, 16.194], [5.294, 7.795, 16.192], [1.662, 1.611, 17.015], [8.056, 0.319, 15.612]]}, "run_times": ["melt and quench of 2 cells with the learned potential PET-MAD, 64 runs (165 atoms): 2,570 to 5,866 s each on 4 vCPUs (AMD EPYC, Intel Xeon).", "r²SCAN relaxation, 127 runs (165 atoms): 171 to 1,228 s each on 16 vCPUs (AMD EPYC, Intel Xeon).", "HSE06 single point, 4 runs (165 atoms): 699 to 2,235 s each on 16 vCPUs (AMD EPYC, Intel Xeon)."]}